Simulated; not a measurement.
{"formula": "HfS0.481Se1.519", "space_group": "P-3m1", "property": "random alloy", "of": {"alloy": "Hf(S1-xSex)2", "x": 0.759}, "method": {"name": "r²SCAN+rVV10 on a special quasirandom cell of 81 atoms, at 0 K and without the entropy of mixing; the gap is HSE06's without spin–orbit coupling, self-consistent on one k-point, plus what a dense mesh adds in the end members, and with degenerate band edges averaged", "program": "The DFT code, and icet 4.0 for the arrangement", "known_error": "In our tests on 150 semiconductors to which it gave 1 to 4 eV, HSE06 missed the measured gap by 0.3 eV on average, and was up to about 1 eV too narrow in ionic ones; in 15 alloys, mostly of tetrahedral semiconductors, its bowing was 0.2 eV off on average."}, "notes": ["A point with no name holds a band edge of an end member, and in the alloy may lie on a valley's slope.", "The distances are means over each shared site's 3 nearest atoms.", "The formation energy is relative to hcp Hf, trigonal Se and orthorhombic S₈.", "Our list of phases has no other structure of this formula, so none was compared.", "Coordinates of k are in the reciprocal axes of the conventional cell."], "structure": {"cell": {"a": 3.721, "c": 6.16}, "sites": [["Hf", "1a", 0, 0, 0], [{"S": 0.241, "Se": 0.759}, "2d", "1/3", "2/3", 0.2483]], "relaxed_in": "r²SCAN+rVV10", "starting_structure": "one between the relaxed HfS2 and HfSe2, both begun in the structure of HfS2, which is a calculated one from the Materials Project"}, "values": {"band_gap_eV": 1.31, "band_gap_with_spin_orbit_eV": 1.16, "gap_type": "indirect", "valence_top_at": "Γ", "conduction_bottom_at": "L", "least_direct_gap_at_the_points_calculated_eV": 2.35, "gaps_to_the_conduction_edge_at_other_points_eV": {"M": 1.45, "near k = (0, 0.29, 0.26)": 1.67}, "bowing_at_this_x_eV": 0.12, "bowing_with_spin_orbit_eV": 0.19, "end_members_gaps_in_this_structure_eV": {"HfS2": 1.85, "HfSe2": 1.16}, "mixing_energy_meV_per_atom": 1.9, "interaction_parameter_eV_per_shared_site": 0.016, "formation_energy_eV_per_atom": -1.606, "density_g_per_cm3": 7.06, "volume_Å3_per_atom": 24.62, "volume_above_vegards_law_percent": 0.4, "mean_nearest_neighbour_distances_Å": {"Hf–S": 2.54, "Hf–Se": 2.67}}, "ground_state": {"method": "r²SCAN+rVV10", "program": "dft", "energy_above_hull_meV_per_atom": 2}, "notes_on_the_results": {"notes": ["The gap with spin–orbit coupling is HSE06's, less the 0.15 eV that the coupling takes from r²SCAN+rVV10's gap in this cell.", "The structure is the supercell's average, in HfS2's symmetry, and the atoms lie up to 0.15 Å from its sites. A learned potential took the relaxation's first steps, and DFT finished it."]}, "run_times": {"this_property": ["r²SCAN+rVV10 single point, 6 runs (3 atoms): from 2 s (144 k-points) to 12 s (216 k-points) on 4 vCPUs, summing to 40 s.", "r²SCAN+rVV10 relaxation, 4 runs (3 atoms): from 19 s (288 k-points, 7 steps) to 28 s (196 k-points, 9 steps) on 4 vCPUs (AMD EPYC), summing to 86 s.", "r²SCAN+rVV10 relaxation (81 atoms, 2×2×2 k-mesh, 7 steps): 23 min on 16 vCPUs (AMD EPYC).", "r²SCAN+rVV10 single point with band energies, 8 runs (3 atoms): from 2 s (196 k-points, bands at 12 k-points) to 5 s (27 k-points, bands at 7 k-points) on 4 vCPUs, summing to 29 s.", "r²SCAN+rVV10 single point with band energies (81 atoms, 1 k-point, bands at 20 k-points): 26 min on 16 vCPUs (Intel Xeon).", "r²SCAN+rVV10+SOC single point with band energies, 3 runs (3 atoms): from 8 s (144 k-points, bands at 11 k-points) to 18 s (27 k-points, bands at 7 k-points) on 4 vCPUs, summing to 43 s.", "r²SCAN+rVV10+SOC single point with band energies (81 atoms, 1 k-point, bands at 2 k-points): 74 min on 16 vCPUs (AMD EPYC).", "The learned potential PET-MAD, first guess at the structure, which DFT may not use (3 atoms): 14 s on 4 vCPUs (AMD EPYC).", "The learned potential PET-MAD, relaxations of the shaken end members, with the choice of their supercell (81 atoms): 36 s on 4 vCPUs (AMD EPYC).", "HSE06 single point with band energies, 4 runs (3 atoms, bands at 7 k-points): from 27 s to 47 s (both of those: 27 k-points) on 16 vCPUs, summing to 2.2 min.", "icet and the learned potential PET-MAD, search for a special quasirandom structure, and its relaxation to start DFT from (81 atoms): 54 s on 4 vCPUs (AMD EPYC).", "HSE06 single point with unfolded bands (81 atoms, 1 k-point, bands at 7 k-points): 42 min on 32 vCPUs (AMD EPYC).", "Together these used 56 vCPU-hours.", "Of these, the runs added for a random alloy's supercell used 56 vCPU-hours.", "Its runs, timed or not, include those on its pure end members."]}}